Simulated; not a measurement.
{"formula": "C16H14IN3O2", "space_group": "P1", "property": "Bader charges", "method": {"name": "r²SCAN+rVV10, with Bader's analysis of the density", "program": "our DFT code", "known_error": "In our tests on over 100 crystals, our DFT code's and VASP's mean charges of an element differed by 0.01 e in the median, and by about 0.3 e at most, in perchlorates, where our DFT code's match a calculation with all the electrons."}, "notes": ["Sites are numbered by element in the order of the structure's list, and are given only where an element's atoms differ by 0.05 e or more.", "A Bader charge is not an oxidation state: in a salt it's usually smaller, and in an alloy it also counts how the atoms share the space.", "Our own script averages the atoms' charges, and gives any maximum of the density on a bond between two like atoms of a non-metal or metalloid to those atoms.", "The values leave out spin–orbit coupling.", "The remaining notes are on the crystal's structure and ground state.", "In a crystal of molecules, the gap in r²SCAN+rVV10 was typically 35 to 45% narrower than by G₀W₀ in our tests."], "structure": {"cell": {"a": 3.988, "b": 7.234, "c": 12.838, "alpha": 95.1, "beta": 87.85, "gamma": 91.78}, "sites": [["C", "1a", 0, 0, 0], ["C", "1a", -0.0087, 0.0491, 0.8167], ["C", "1a", 0.1702, 0.1725, 0.018], ["C", "1a", 0.1596, 0.2192, 0.8348], ["C", "1a", 0.2501, 0.28, 0.9357], ["C", "1a", 0.3646, 0.1573, 0.2011], ["C", "1a", 0.4045, 0.2969, 0.2805], ["C", "1a", 0.4291, 0.4437, 0.4596], ["C", "1a", 0.5071, 0.2935, 0.3878], ["C", "1a", 0.5176, 0.4458, 0.5629], ["C", "1a", 0.6762, 0.1435, 0.4229], ["C", "1a", 0.6844, 0.2987, 0.5976], ["C", "1a", 0.7294, 0.7377, 0.0695], ["C", "1a", 0.7634, 0.1475, 0.5273], ["C", "1a", 0.9174, 0.8478, 0.3828], ["C", "1a", 0.9139, 0.9389, 0.8981], ["H", "1a", 0.1648, 0.8929, 0.4109], ["H", "1a", 0.2226, 0.3043, 0.7714], ["H", "1a", 0.2919, 0.5557, 0.4325], ["H", "1a", 0.385, 0.411, 0.952], ["H", "1a", 0.4054, 0.0111, 0.1963], ["H", "1a", 0.4917, 0.7639, 0.0346], ["H", "1a", 0.6822, 0.6914, 0.1469], ["H", "1a", 0.7534, 0.3002, 0.6784], ["H", "1a", 0.774, 0.7821, 0.4446], ["H", "1a", 0.7807, 0.8074, 0.8823], ["H", "1a", 0.8664, 0.6309, 0.0213], ["H", "1a", 0.8966, 0.0337, 0.5543], ["H", "1a", 0.9464, 0.7494, 0.3142], ["H", "1a", 0.9144, 0.0004, 0.7386], ["O", "1a", 0.7432, 1.0009, 0.3504], ["O", "1a", 0.9281, 0.9053, 0.0843], ["N", "1a", 0.2202, 0.4279, 0.1482], ["N", "1a", 0.2502, 0.2432, 0.1206], ["N", "1a", 0.3118, 0.4591, 0.2439], ["I", "1a", 0.3746, 0.6712, 0.6682]], "relaxed_in": "r²SCAN+rVV10", "starting_structure": "a measured one from the Crystallography Open Database"}, "values": {"mean_charges_e": {"C": 0.18, "H": 0.07, "O": -1.16, "N": -0.55, "I": 0.08}, "charges_of_unlike_sites_e": {"C1": 0.56, "C2": -0.03, "C3": 0.36, "C4": -0.02, "C5": 0.0, "C6": 0.44, "C7": 0.47, "C8": 0.02, "C9": 0.03, "C10": -0.27, "C11": 0.54, "C12": 0.01, "C13": 0.44, "C14": -0.02, "C15": 0.44, "C16": -0.02, "H1": 0.04, "H2": 0.05, "H3": 0.08, "H4": 0.07, "H5": 0.16, "H6": 0.04, "H7": 0.09, "H8": 0.06, "H9": 0.03, "H10": 0.06, "H11": 0.04, "H12": 0.06, "H13": 0.08, "H14": 0.05, "N1": -0.1, "N2": -0.93, "N3": -0.61}, "mean_basin_volumes_Å3": {"C": 10.1, "H": 6.4, "O": 13.2, "N": 13.1, "I": 45.3}}, "ground_state": {"method": "r²SCAN+rVV10", "program": "our DFT code", "energy_above_hull_meV_per_atom": 306, "magnetic_order": "none"}, "notes_on_the_results": {"notes": ["The remaining notes are on the crystal's structure and ground state.", "Its volume ends 6% smaller than in the measured structure from which it began. The calculation leaves out thermal and zero-point expansion."]}, "run_times": {"this_property": ["Our DFT code, r²SCAN+rVV10 single point with Bader charges (36 atoms, 112 k-points): 24 s on 16 vCPUs (AMD EPYC)."]}}